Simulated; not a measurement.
{"formula": "CuNi2F6", "space_group": "C2/m", "property": "relaxed structure and formation energy", "method": {"name": "r²SCAN+U (U = 2.4 eV on Ni)", "program": "dft", "known_error": "On oxides and halides with a U in our tests, it missed measured formation enthalpies by 0.03 eV per atom and volumes by 1% on average. Its competing phases and elements may have used any of our builds. Put on one zero, their energies agreed within 0.13 meV per atom in nine of ten, but about one magnetic run in fifty ended in another state."}, "notes": ["A learned potential took the relaxation's first steps, and DFT finished it. No distortion of lower symmetry was looked for, except any that an order of spins or orbitals brings, so the crystal may be unstable against one.", "The hull is built from a list of measured and predicted phases of these elements, in the same method. Most of those were relaxed by a learned potential and then loosely by DFT, which in a few left the potential's cell as it was.", "The energies of the metals with a U, and of O₂, F₂ and Cl₂, each have a shift that is fitted to measured formation enthalpies.", "In our tests on fluorides of Cr and Co, the method favoured the metal's higher valence by about 0.2 eV per metal atom, which bears on the energy above the hull.", "A label such as Cu1 counts that element's sites, in the structure's order.", "The formation energy is relative to fcc Cu, Ni's fitted energy and F₂'s fitted energy.", "r²SCAN+U can choose the wrong magnetic order, or give one to a crystal that really has none."], "caution": "Some of these results are doubtful; see the notes after them.", "values": {"formation_energy_eV_per_atom": -2.08, "energy_above_hull_meV_per_atom": 75, "band_gap_eV": 0.9, "gap_is_direct": false, "least_direct_gap_eV": 0.92, "density_g_per_cm3": 4.81, "volume_Å3_per_atom": 11.31, "magnetic_order": "ferrimagnetic", "kind_of_order_is_decided_in_this_method": false, "net_moment_μB_per_formula_unit": 1.67, "dimensions_of_bonding": 3, "is_polar": false, "nearest_neighbours_Å": {"Cu–F": 1.9, "Ni–F": 1.96}, "neighbours": {"Cu1": "6 F (2 at 1.90 and 4 at 2.08 Å) [CuF₆ octahedron, angles 81 to 99°]", "Cu2": "6 F (4 at 1.95 to 1.98 and 2 at 2.22 to 2.26 Å) [CuF₆ octahedron, uneven bonds, angles 86 to 94°]", "Ni1 and Ni2": "6 F at 1.96 to 2.08 Å [NiF₆ octahedron, angles 81 to 97°]", "F1, F4, F5 and F6": "1 Cu at 1.90 to 2.08 Å and 2 Ni at 1.98 to 2.08 Å", "F2 and F3": "2 Ni at 1.96 to 1.99 Å (91 to 100° apart) and 1 Cu at 2.22 to 2.26 Å"}, "shortest_distances_of_other_pairs_Å": {"Ni–Ni": 2.8, "Cu–Ni": 3.03}, "lowest_mixture_of_other_formulas": [{"formula": "NiF2", "space_group": "P4_2/mnm", "share_of_atoms": 0.667, "formation_energy_eV_per_atom": -2.309, "structure_is_from": "the Materials Project"}, {"formula": "CuF2", "space_group": "P2_1/c", "share_of_atoms": 0.333, "formation_energy_eV_per_atom": -1.847, "structure_is_from": "the Materials Project"}], "energy_above_that_mixture_meV_per_atom": 75}, "structure": {"cell": {"a": 15.751, "b": 8.857, "c": 4.386, "beta": 93.48}, "sites": [["Cu", "2a", 0, 0, 0], ["Cu", "4i", 0.332, 0, 0.5009], ["Ni", "4g", 0, 0.3418, 0], ["Ni", "8j", 0.1675, 0.1715, 0.9938], ["F", "4i", 0.109, 0, 0.2131], ["F", "4i", 0.2116, 0, 0.7583], ["F", "4i", 0.4488, 0, 0.2416], ["F", "8j", 0.0543, 0.1783, 0.7718], ["F", "8j", 0.1173, 0.3389, 0.2455], ["F", "8j", 0.2214, 0.3382, 0.7551]], "relaxed_in": "r²SCAN+U (U = 2.4 eV on Ni)", "before_relaxation": {"source": "a calculated one from the Alexandria database", "space_group": "P-3m1", "cell": {"a": 9.07, "c": 4.42}, "sites": [["Cu", "1a", 0, 0, 0], ["Cu", "2d", "1/3", "2/3", 0.4968], ["Ni", "6g", 0.3387, 0, 0], ["F", "6i", 0.1132, 0.8868, 0.7771], ["F", "6i", 0.2217, 0.7783, 0.2443], ["F", "6i", 0.445, 0.555, 0.7563]]}}, "notes_on_the_results": {"notes": ["The crystal's relaxation began in space group P-3m1 with 27 atoms in the primitive cell, and didn't keep that symmetry.", "Through its 6 F, Cu1 shares edges with 6 Ni. Through its 6 F, Cu2 shares corners with 12 Ni. Through its 6 F, each Ni shares edges with 1 Cu and 3 Ni, and corners with 4 Cu.", "Another structure of this formula, one from Alexandria in space group P4_2/mnm, lies 54 meV per atom below the crystal. That structure has a formation energy of −2.134 eV per atom and 11.1 Å³ per atom, and is listed with 18 atoms in its primitive cell. On its own mesh of k-points, that structure's gap is 0.9 eV in r²SCAN+U (a full calculation may find another magnetic order, and a gap that differs by about 1 eV).", "The magnetic order is undecided, since the lowest states are too close to rank with confidence.", "The gap depends on the order: in r²SCAN+U and on the same k-points, another state, with opposed spins and no net moment, has a gap that is 0.09 eV wider.", "Occupations of the d shells' natural orbitals, out of 1 for each spin, with U = 2.4 eV on Ni: Ni1, majority 1.00 × 5 and minority 1.00 × 3, 0.12, 0.09; Ni2, majority 1.00 × 4, 0.99 and minority 1.00 × 3, 0.11, 0.10.", "The band gap is indirect, from Γ to the zone-boundary point k = (1, 0, −0.5). Both edges of the gap belong to the majority spin. The least direct gap within one spin lies at the zone-boundary point k = (1, 0, −0.5). Here k is in the reciprocal axes of the conventional cell.", "The crystal has moments on Cu, which has no U, and in our tests on such compounds the gap in r²SCAN+U was typically a third of HSE06's."]}, "run_times": {"relaxation_and_ground_state": ["The learned potential PET-OMat, first guess at the structure, which DFT may not use (27 atoms): 10 s on 4 vCPUs (AMD EPYC).", "r²SCAN+U single point, 3 runs (27 atoms, spin-polarised): from 2.0 min to 2.6 min (both of those: 36 k-points) on 4 vCPUs (Intel Xeon), summing to 7.0 min.", "r²SCAN+U single point, 16 runs (spin-polarised): from 34 s (27 atoms, 84 k-points, light settings) to 4.6 min (54 atoms, 48 k-points, light settings) on 16 vCPUs, summing to 28 min.", "r²SCAN+U search for the lowest filling of the orbitals (27 atoms, 16 k-points, spin-polarised, light settings): 3.1 min on 4 vCPUs (Intel Xeon).", "r²SCAN+U relaxation (27 atoms, 180 k-points, spin-polarised, 6 steps): 6.1 min on 16 vCPUs (Intel Xeon).", "r²SCAN+U single point (27 atoms, 84 k-points, light settings): 33 s on 4 vCPUs (Intel Xeon).", "r²SCAN+U single point, 50 runs (spin-polarised): from 12 s (27 atoms, 84 k-points, light settings) to 3.0 min (27 atoms, 180 k-points) on 16 vCPUs, summing to 42 min.", "r²SCAN+U relaxation, 9 runs (spin-polarised): from 57 s (27 atoms, 64 k-points, 9 steps) to 5.9 min (27 atoms, 84 k-points, 14 steps) on 16 vCPUs (Intel Xeon), summing to 25 min.", "r²SCAN+U single point with band energies, 2 runs (27 atoms, 180 k-points, spin-polarised): 75 s (bands at 27 k-points) and 2.5 min (bands at 117 k-points) on 16 vCPUs (Intel Xeon).", "Together these used 29 vCPU-hours."]}}